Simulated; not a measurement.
{"material": "A free film of wurtzite (P6₃mc) ZnO with (0001) faces, 2 layers of cations thick, in a 2×2 cell, at its crystal's own lattice, with 2 × (F⁻ added on the polarisation's positive face and H⁺ added on its negative one) in the cell", "series": ["A free film of wurtzite (P6₃mc) ZnO with (0001) faces, 2 layers of cations thick, in a 2×2 cell, at its crystal's own lattice. What changes is what cancels the polarisation's bound charge.", "A free film of wurtzite (P6₃mc) ZnO with (0001) faces, in a 2×2 cell, at its crystal's own lattice, with 2 × (F⁻ added on the polarisation's positive face and H⁺ added on its negative one) in the cell. What changes is the thickness."], "method": "Plane-wave PAW DFT in VASP 6.6.1, with static nuclei and a 600 eV cutoff, on a neutral periodic film of Zn8O8F2H2 with 14 Å of vacuum and a dipole correction. It was cut from the crystal's r²SCAN+rVV10 structure (indexed on a cell of 3.231, 3.231 and 5.200 Å at 90.0°, 90.0° and 120.0°), with a face of 6.461 × 6.461 Å at 60.0°. Energies are on a 3×3 k-mesh. Levels are on a 3×3 one with Γ, which can miss a band's edge, and so are HSE06's energies, as differences from r²SCAN+rVV10's. One-shot HSE06 is HSE06's energy and levels on r²SCAN+rVV10's orbitals, without self-consistency. There is no vibrational energy, substrate or electrode. The learned potential PET-MAD, with an electrostatic term of ours, relaxed 798 arrangements of a face on 1 cut of the crystal, with the inside held, and then 16 whole films. With its steps, r²SCAN+rVV10 relaxed 1 structure. No larger cell was searched, and no other phase unless the film fell into it. Its cations were cut only as they can be in the face's smallest cell. Every atom was free, with no symmetry. The other functionals' values are single points on that structure and on its crystal's. By our own marks, a film keeps its phase if at most a twentieth of its middle layers' bonds break, as few are new, and as vectors they lie within 0.28 Å of the crystal's on average. A bond that moves by over 1.2 Å counts as broken.", "known_errors": ["We have no measured energy for this sort of ending.", "The crystals' ionisation energies in HSE06, one-shot or self-consistent, against 9 from photoemission on oxides and GaN: 7% off on average (our mark is 10%), and 3 are too large in size; the changes between them are 71% off (mark 50%), and 24 of 27 go the right way. This missed our marks.", "A search with twice the effort, from another seed, found a lower form, by over 0.02 J/m², in 3 of 34 films with an ending or moved ions that keep their phase. The largest gain was 0.09 J/m², or 8% of their mean surface energy.", "The records give the forms so found, but a film with no such start may have missed as much.", "With hydrogen on the faces, the levels depend on which of several nearly tied arrangements is lowest. In 33 of our first 94 watered films with several forms, those within 0.1 eV of each other differed by over 0.5 eV in the vacuum's step, and by up to 1.9 eV, or 30% of an ionisation energy.", "In PBEsol, Quantum ESPRESSO's energies for each area differ from VASP's by 1.1% on average, in 82 of our bare films.", "On average over the 27 of our bare ZnO films that had both, one-shot HSE06 differs from self-consistent HSE06 by 0.4% in the energy for each area, +0.32 eV (+5.0%) in the ionisation energy and +0.09 eV (+3.4%) in the gap."], "doubts": ["Some of these results are doubtful; see the notes after them."], "thickness_at_the_crystal's_density_nm": 0.52, "r²SCAN+rVV10_phase": "Of the 16 bonds that its middle has as cut, it has broken 0, and it has made 0 new. As vectors they lie 0.22 Å from the crystal's. The coordination there is 4.1. So it keeps its phase.", "energies": {"about": "The film's energy over that of its crystal and the gases, for the area of its two faces, so it's their mean. The cell takes up 2 HF, as free molecules at 0 K.", "surface_energy_J_per_m2": {"r²SCAN+rVV10": 0.416, "r²SCAN": 0.292, "PBEsol": 0.302, "LDA": 0.339, "one-shot HSE06": 0.244, "HSE06": 0.245, "spread_as_percent_of_the_main_value": 41}, "the_compound's_usual_phase": "wurtzite (P6₃mc)", "the_film's_energy_over_that_phase's_crystal_and_the_gases_meV_per_cation": {"r²SCAN+rVV10": 234.7, "r²SCAN": 164.7, "PBEsol": 170.1, "LDA": 191.5, "one-shot HSE06": 137.7, "HSE06": 138.1}, "energy_of_the_change_from_the_bare_film_eV": {"for": "each pair of charges", "r²SCAN+rVV10": -1.211, "r²SCAN": -1.132, "PBEsol": -0.888, "LDA": -0.962, "one-shot HSE06": -0.947, "HSE06": -0.947, "methods_agree_on_the_sign": "yes"}}, "r²SCAN+rVV10_stress": {"about": "The film's stress beyond its crystal's, as the mean of its two faces. It's positive where a face would shrink, and x is along the cell's first axis.", "surface_stress_N_per_m": {"xx": 0.82, "yy": 0.75, "xy": 0.07}}, "r²SCAN+rVV10_polarisation": {"the_crystal's_bound_charge_by_formal_charges": "1.92 e on each face of the cell (85 μC/cm²), positive on the top", "opposite_charge_of_the_moved_ions_e": 2, "cations'_mean_shift_against_the_anions_along_x_y_and_the_normal_A": {"in_the_crystal": [0.0, 0.0, 0.624], "in_the_film's_middle": [0.028, -0.012, 0.625]}, "about_that_shift": "The film's is only rough, and can be about 0.1 Å off. It's taken from the anions that are bonded to its middle cations, so it weighs them unevenly and takes in the next layers too."}, "levels_eV": {"the_top's_vacuum_over_the_bottom's": {"r²SCAN+rVV10": 1.64, "r²SCAN": 1.64, "PBEsol": 1.71, "LDA": 1.77, "HSE06": 1.61}, "about_the_edges": "Against the vacuum beside each face. The film's own edges are its last filled and first empty levels, wherever in the film they lie. The crystal's edges are those of the bulk, placed by the mean potential at the middle layers' cations, so they leave out surface states and confinement.", "the_film's_own_edges": {"r²SCAN+rVV10": {"top": {"ionisation_energy": 6.74, "electron_affinity": 4.73}, "bottom": {"ionisation_energy": 5.1, "electron_affinity": 3.08}, "gap": 2.02}, "one-shot HSE06": {"top": {"ionisation_energy": 7.81, "electron_affinity": 4.43}, "bottom": {"ionisation_energy": 6.16, "electron_affinity": 2.79}, "gap": 3.38}, "HSE06": {"top": {"ionisation_energy": 7.54, "electron_affinity": 4.28}, "bottom": {"ionisation_energy": 5.94, "electron_affinity": 2.68}, "gap": 3.26}}, "the_crystal's_edges": {"r²SCAN+rVV10": {"top": {"ionisation_energy": 6.83, "electron_affinity": 5.64}, "bottom": {"ionisation_energy": 5.18, "electron_affinity": 4.0}, "gap": 1.18}, "one-shot HSE06": {"top": {"ionisation_energy": 7.88, "electron_affinity": 5.3}, "bottom": {"ionisation_energy": 6.24, "electron_affinity": 3.66}, "gap": 2.58}, "HSE06": {"top": {"ionisation_energy": 7.66, "electron_affinity": 5.14}, "bottom": {"ionisation_energy": 6.06, "electron_affinity": 3.53}, "gap": 2.52}}}, "r²SCAN+rVV10_structure": {"about": "Coordinations are Hoppe's effective ones, with their weighted bond lengths. An anion's charge is Bader's, with its hydrogens'. A face's anions are those down to 1.2 Å under its outer layer of cations.", "space_group_within_0.05_A": "P1", "its_cut_leaves_two_like_faces": false, "the_crystal": {"coordination": 4.0, "bond_A": 1.969, "bader_charge_e": 1.27, "anions": ["8 O on 4 cations at 1.97 Å, -1.27 e"]}, "layers_of_cations_from_the_top": {"coordination": [4.3, 3.8], "bond_A": [2.021, 1.962], "bader_charge_e": [1.32, 1.26]}, "spacings_between_them_A": [2.598], "their_changes_from_the_crystal's_percent": [-0.1], "each_face's_anions_and_any_foreign_ones_inside": {"top": ["2 F on 3 cations at 2.14 Å, -0.77 e", "4 O on 4 cations at 1.98 Å, -1.25 e"], "bottom": ["2 O on 3 cations at 1.90 Å, -1.25 e", "2 OH on 3 cations at 2.06 Å, -0.65 e"]}, "cell_A": [[6.461, 0.0, 0.0], [3.231, 5.596, 0.0], [0.0, 0.0, 19.5]], "fractional_positions": {"F": "0.0395 0.9808 0.6404; 0.0377 0.4736 0.6385", "Zn": "0.8607 0.3117 0.5850; 0.8625 0.8145 0.5828; 0.3138 0.8391 0.5713; 0.3161 0.3371 0.5690; 0.6721 0.6712 0.4565; 0.6544 0.1514 0.4517; 0.1799 0.1747 0.4336; 0.1535 0.6524 0.4334", "O": "0.6574 0.6635 0.5568; 0.6602 0.1636 0.5560; 0.1731 0.6608 0.5346; 0.1675 0.1597 0.5326; 0.8199 0.8322 0.4176; 0.8239 0.3333 0.4162; 0.3419 0.8240 0.4078; 0.3499 0.3280 0.4068", "H": "0.7841 0.3504 0.3681; 0.3805 0.8089 0.3596"}}, "notes_on_the_results": {"doubts": ["Its polar shift is only rough, and can be off by up to 40% of the crystal's. It's taken from its middle cations' bonded anions alone, as the film is too thin or too rearranged for their whole cages.", "The bare film leaves this phase, so the energy of the change from it includes that, and is only rough. "]}, "run_times": ["a crystal's r²SCAN+rVV10 relaxation in VASP, with steps from PET-MAD, 4 runs (2 to 4 atoms): 198 to 322 s each on 8 vCPUs (AMD EPYC).", "a search of the faces with the learned potential PET-MAD, 5 runs (4 to 20 atoms): 51 to 131 s each on 16 vCPUs (AMD EPYC, Intel Xeon).", "a film's r²SCAN+rVV10 relaxation in VASP, with steps from PET-MAD, 2 runs (20 atoms): 1,271 to 2,196 s each on 16 vCPUs (AMD EPYC).", "relaxations with the learned potential PET-MAD (20 atoms): 29 s on 8 vCPUs (Intel Xeon).", "a film's single points in VASP, in r²SCAN+rVV10, r²SCAN, PBEsol and the LDA, with Bader's charges by critic2 (20 atoms): 547 s on 16 vCPUs (AMD EPYC).", "a film's one-shot HSE06 single point in VASP, after one in r²SCAN+rVV10 (20 atoms): 384 s on 16 vCPUs (AMD EPYC).", "a film's HSE06 single point in VASP, after one in r²SCAN+rVV10 (20 atoms): 1,334 s on 16 vCPUs (AMD EPYC).", "a crystal's single points in VASP, in r²SCAN+rVV10, r²SCAN, PBEsol and the LDA, with Bader's charges by critic2 (16 atoms): 358 s on 16 vCPUs (Intel Xeon).", "a crystal's one-shot HSE06 single point in VASP, after one in r²SCAN+rVV10 (16 atoms): 521 s on 16 vCPUs (AMD EPYC).", "a crystal's HSE06 single point in VASP, after one in r²SCAN+rVV10, 3 runs (4 to 16 atoms): 1,230 to 3,818 s each on 32 vCPUs (AMD EPYC, Intel Xeon).", "a crystal's single points in VASP, in r²SCAN+rVV10, r²SCAN, PBEsol and the LDA, with Bader's charges by critic2, 2 runs (4 atoms): 164 to 258 s each on 8 vCPUs (AMD EPYC).", "a crystal's one-shot HSE06 single point in VASP, after one in r²SCAN+rVV10, 2 runs (4 atoms): 316 to 370 s each on 8 vCPUs (AMD EPYC).", "a film's r²SCAN+rVV10 relaxation in VASP, with steps from PET-MAD, 2 runs (4 atoms): 160 to 1,418 s each on 8 vCPUs (Intel Xeon).", "a film's single points in VASP, in r²SCAN+rVV10, r²SCAN, PBEsol and the LDA, with Bader's charges by critic2 (4 atoms): 322 s on 8 vCPUs (Intel Xeon).", "a film's one-shot HSE06 single point in VASP, after one in r²SCAN+rVV10 (4 atoms): 219 s on 8 vCPUs (Intel Xeon).", "a film's HSE06 single point in VASP, after one in r²SCAN+rVV10 (4 atoms): 513 s on 8 vCPUs (Intel Xeon).", "a crystal's r²SCAN+rVV10 relaxation in VASP, with steps from PET-MAD (8 atoms): 727 s on 16 vCPUs (AMD EPYC).", "a molecule's r²SCAN+rVV10 relaxation in VASP, and its single points in the other functionals (2 atoms): 496 s on 16 vCPUs (AMD EPYC)."]}